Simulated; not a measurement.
{"formula": "Y4In3Al", "space_group": "P4/mmm", "property": "orbital make-up of the electronic states", "method": {"name": "r²SCAN, with Löwdin's projections of the states", "program": "our DFT code", "known_error": "In our tests on 61 crystals, our DFT code and VASP agreed within 0.05 eV on a centre and 1 point on a share nine times in ten, but another choice of orbitals often changes a share by 10 to 60% of itself, and typically moves a centre by 0.1 eV, or by 0.3 for an early metal's d and 0.7 for a metal's p."}, "notes": ["Our DFT code projects the states on free atoms' orbitals, made orthogonal by Löwdin's method, and our own script averages over energy, so counts and shares are approximate.", "A shell's centre is the mean energy of the middle 80% of its filled states, over all its element's atoms, and its marks are the means around their 10% and 90% points. Its count includes its share of the bonds, so a formally empty shell has one too.", "Energies are from the Fermi level, and states are counted down to −17 eV. A shell may have gaps between its marks, so its centre is a mean and needn't be a level. Weight in a distant band can pull a mark far out, and the centre too.", "Densities of states are of both spins, and are converged to about 5%, except beside narrow peaks and in dips. Those at the Fermi level are averaged over about 0.1 eV, so beside a steep edge they take in its tail.", "The rest of the states lies in shells that aren't named, such as most elements' outer s, or in no orbital, as between the atoms. Most metals' empty p shells aren't projected on, so their neighbours' counts and shares take in part of that weight.", "The d shell of Y is wide enough to take in part of the neighbours' states, so its weight in the filled states and at the Fermi level can be too high.", "These states are calculated without spin–orbit coupling, which would split In 5p."], "values": {"filled_shells": {"Y 4d": {"electrons_per_atom": 2.1, "centre_eV": -2.08, "lower_mark_eV": -5.6, "upper_mark_eV": -0.3}, "In 5s": {"electrons_per_atom": 1.2, "centre_eV": -5.96, "lower_mark_eV": -7.4, "upper_mark_eV": -3.3}, "In 5p": {"electrons_per_atom": 2.2, "centre_eV": -2.29, "lower_mark_eV": -5.4, "upper_mark_eV": -0.8}, "Al 3p": {"electrons_per_atom": 2.2, "centre_eV": -2.3, "lower_mark_eV": -5.0, "upper_mark_eV": -0.9}}, "states_at_the_fermi_level_per_eV_per_atom": 0.42, "mean_states_per_eV_per_atom_in_ranges_from_the_fermi_level": {"−1.5 to 0 eV": 0.54, "−0.3 to 0 eV": 0.47, "0 to 0.3 eV": 0.43, "0 to 1.5 eV": 1.01}, "shares_at_the_fermi_level_percent": {"Y 4d": 68, "In 5p": 15, "In 5s": 4, "Al 3p": 4, "the rest": 9}, "states_at_the_fermi_level_per_eV_per_atom_of_its_element": {"Y 4d": 0.58, "In 5s": 0.049, "In 5p": 0.17, "Al 3p": 0.15}}, "structure": {"cell": {"a": 3.695, "c": 15.059}, "sites": [["Y", "2g", 0, 0, 0.1287], ["Y", "2g", 0, 0, 0.3829], ["In", "1c", 0.5, 0.5, 0], ["In", "2h", 0.5, 0.5, 0.2558], ["Al", "1d", 0.5, 0.5, 0.5]], "relaxed_in": "r²SCAN", "starting_structure": "a calculated one from the Alexandria database"}, "ground_state": {"method": "r²SCAN", "program": "our DFT code", "energy_above_hull_meV_per_atom": 47, "magnetic_order": "none"}, "notes_on_the_results": {"notes": ["Within 1.5 eV of the Fermi level the density of states, per eV and atom and averaged over about 0.1 eV, is highest (1.62) at +0.80 eV. Within 1.5 eV of the Fermi level it is lowest (0.37) at +0.10 eV."]}, "run_times": {"this_property": ["Our DFT code, r²SCAN single point with density of states (8 atoms, 300 k-points, 1,620-point k-mesh for the density of states): 11 s on 16 vCPUs (AMD EPYC)."]}}